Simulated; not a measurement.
{"material": "Pm-3m YbPd(110) on Pm-3m LaCd(110)", "family": "joints between two conductors", "design": {"substrate": "LaCd", "film": "YbPd", "fit": 1}, "method": "One abrupt interface between two stoichiometric slabs in vacuum, at 0 K, with the film strained to the substrate. Indices are on the axes of each space group's standard setting. Each crystal was relaxed beforehand in r²SCAN+rVV10 in VASP. The learned potential PET-MAD ranked its faces and endings, and with D3 chose the arrangement, and but for magnetic metals and some other magnets set the film's thinning and inner displacements and each slab's far face, which DFT holds as they are. r²SCAN+rVV10 in our DFT code (PAW, 480 eV, dipole correction) relaxed up to 6 Å on each side of the interface, and the same atoms of each slab alone, for up to three pairs of endings. The values are those of the pair with the highest work of separation less the cost of its two cuts, which is the potential's less what the bare slabs gain in DFT.", "check_against_measurements": {"summary": "The works were compared with published values for 30 pairs. The 6 pairs of solid elements, whose values rest on estimated surface energies, were 0.27 J/m² off (root mean square), but the 24 of a metal on a carbide, nitride or boride, mostly measured as liquid drops and then raised by 28% (the median by which the solid metals' calculated surface energies exceed their liquids' measured surface tensions), were 1.3 J/m² too high on average, and their differences hardly beat predicting none (1.15 against 1.26 J/m²). The work functions of 41 faces, nearly all of elements, were 0.31 eV off, and 0.11 eV too low on average. Works between other compounds, and the distance, are unchecked. About a fifth of the library was added after this comparison: most of its magnets, ordered alloys and semimetals, every crystal of over 24 atoms, and those with Pr, Nd or a noble gas.", "properties": {"work of separation": {"bar": "missed, with an error in a change of 1.18 J/m², against a bar of 0.45 and 1.44 for predicting no change", "least_change_taken_as_resolved": "1.45 J/m²"}, "contact potential": {"bar": "missed, with an error in a change of 0.41 eV, against a bar of 0.30 and 0.82 for predicting no change", "least_change_taken_as_resolved": "0.45 eV"}}}, "warnings": ["Nothing tests how far the two crystals would react in time, or whether this interface could be grown. Other faces, endings or oxygen contents can give very different values."], "substrate": {"formula": "LaCd", "space_group": "Pm-3m", "lattice_lengths_A": [3.905, 3.905, 3.905], "face": "(110)", "cells_in_the_ending": 1, "outer_planes_before_relaxing": "LaCd, LaCd at 2.8 Å", "on_the_relaxed_bare_face": "each element's outermost atom lies at a depth of 0.0 Å for La and 0.1 Å for Cd", "bare_work_function_eV": 3.26}, "film": {"formula": "YbPd", "space_group": "Pm-3m", "lattice_lengths_A": [3.39, 3.39, 3.39], "face": "(110)", "cells_in_the_ending": 1, "outer_planes_before_relaxing": "YbPd, YbPd at 2.4 Å", "on_the_relaxed_bare_face": "each element's outermost atom lies at a depth of 0.0 Å for Yb and 0.3 Å for Pd", "note": "The lattice lengths are the unstrained crystal's, and the bare levels the strained film's.", "bare_work_function_eV": 3.26}, "fit": "4 cells of YbPd(110) on 3 of LaCd(110), with [001] along [1-11], in 64.7 Å² and 70 atoms; the film is strained by −0.2% and −0.2% in the plane and +0.3% along its normal", "values": {"work_of_separation_J_per_m2": 1.81, "shortest_distance_across_A": 2.95, "contact_potential_eV": 0.0}, "standard_errors": {}, "definitions": {"work_of_separation_J_per_m2": "The energy to part the interface into two relaxed slabs, with the film still strained.", "shortest_distance_across_A": "The shortest distance between an atom of the substrate and one of the film.", "contact_potential_eV": "The film's work function less the substrate's, on the bare faces that join."}, "search": ["the learned potential PET-MAD, with D3's dispersion, relaxed 32 placings, and has a work of separation of 1.77 J/m² for this one", "LaCd ends, before relaxing and in one cell of its face, in LaCd, LaCd at 2.8 Å", "YbPd ends, before relaxing and in one cell of its face, in YbPd, YbPd at 2.4 Å", "the potential has no spin, and was given Ca in place of Yb"], "other_endings": [], "bonding": "shortest distance across 2.95 Å (Pd–La, the film's atom first); contacts within 1.17 times their covalent radii and 0.7 Å of both atoms' shortest: Pd–La 6.2 per nm² at 2.95–3.00 Å, Pd–Cd 6.2 per nm² at 2.95–3.08 Å, Yb–Cd 9.3 per nm² at 3.16–3.44 Å, Yb–La 6.2 per nm² at 3.38–3.64 Å", "structure": {"cell_A": [[3.905, 5.523, 0.0], [-7.811, 5.523, 0.0], [0.0, 0.0, 38.4]], "symbols": "La Cd La Cd La Cd La Cd La Cd La Cd La Cd La Cd La Cd La Cd La Cd La Cd La Cd La Cd La Cd Yb Pd Yb Pd Yb Pd Yb Pd Yb Pd Yb Pd Yb Pd Yb Pd Yb Pd Yb Pd Yb Pd Yb Pd Yb Pd Yb Pd Yb Pd Yb Pd Yb Pd Yb Pd Yb Pd Yb Pd", "substrate_atoms": 30, "positions_from_the_learned_potential_A": [[-3.91, 5.52, 7.17], [-1.95, 8.28, 7.34], [-3.91, 8.28, 10.02], [-1.95, 5.53, 9.82], [-3.91, 5.52, 12.7], [-1.95, 8.28, 12.7], [-3.9, 8.39, 15.37], [-1.84, 5.67, 15.37], [-3.86, 5.82, 17.99], [-1.74, 8.47, 18.2], [-3.91, 11.04, 7.17], [-5.86, 8.28, 7.34], [-0.0, 2.76, 10.02], [-5.86, 5.53, 9.82], [0.0, 0.0, 12.7], [1.95, 2.76, 12.7], [-0.18, 2.74, 15.53], [-5.86, 5.66, 15.39], [-3.82, 10.93, 18.1], [1.81, 2.78, 18.11], [-0.0, 5.52, 7.17], [-1.95, 2.76, 7.34], [-0.0, 8.28, 10.02], [1.96, 5.53, 9.82], [0.0, 5.52, 12.7], [-1.95, 2.76, 12.7], [-3.84, 2.9, 15.49], [1.84, 5.5, 15.43], [-0.01, 5.59, 18.25], [-2.01, 2.84, 18.53], [-0.11, 1.5, 31.23], [-4.99, 7.03, 30.78], [-5.96, 5.64, 28.48], [0.87, 2.88, 28.69], [-0.1, 1.5, 26.01], [-4.98, 7.02, 26.01], [-5.93, 5.66, 23.34], [0.87, 2.88, 23.55], [-0.23, 1.69, 21.01], [-5.22, 6.7, 20.38], [-4.01, 4.27, 31.23], [-1.08, 4.27, 30.78], [-2.05, 2.88, 28.48], [-3.03, 5.64, 28.69], [-4.0, 4.26, 26.01], [-1.08, 4.26, 26.01], [-2.05, 2.88, 23.53], [-3.04, 5.62, 23.54], [-3.92, 4.02, 20.99], [-1.05, 4.49, 20.79], [1.85, 4.27, 31.23], [-3.04, 9.79, 30.78], [-4.01, 8.4, 28.48], [2.83, 5.64, 28.69], [1.85, 4.26, 26.01], [-3.03, 9.78, 26.01], [-3.99, 8.43, 23.55], [2.85, 5.66, 23.51], [2.04, 4.12, 21.04], [-2.89, 9.95, 20.67], [-2.06, 7.03, 31.23], [0.87, 7.03, 30.78], [-0.1, 5.64, 28.48], [-1.08, 8.4, 28.69], [-2.05, 7.02, 26.01], [0.88, 7.02, 26.01], [-0.1, 5.64, 23.45], [-1.07, 8.4, 23.54], [-2.29, 7.07, 21.05], [0.82, 6.75, 20.8]], "relaxed_positions_A": [[-3.91, 5.52, 7.17], [-1.95, 8.28, 7.34], [-3.91, 8.28, 10.02], [-1.95, 5.53, 9.82], [-3.91, 5.52, 12.7], [-1.95, 8.28, 12.7], [-3.92, 8.37, 15.43], [-1.85, 5.69, 15.36], [-3.86, 5.87, 18.07], [-1.72, 8.51, 18.27], [-3.91, 11.04, 7.17], [-5.86, 8.28, 7.34], [-0.0, 2.76, 10.02], [-5.86, 5.53, 9.82], [0.0, 0.0, 12.7], [1.95, 2.76, 12.7], [-0.16, 2.74, 15.56], [-5.88, 5.62, 15.41], [-3.94, 10.86, 18.12], [1.71, 2.69, 18.24], [-0.0, 5.52, 7.17], [-1.95, 2.76, 7.34], [-0.0, 8.28, 10.02], [1.96, 5.53, 9.82], [0.0, 5.52, 12.7], [-1.95, 2.76, 12.7], [-3.83, 2.93, 15.54], [1.82, 5.52, 15.39], [-0.03, 5.59, 18.27], [-2.02, 2.83, 18.56], [-0.08, 1.48, 31.09], [-4.97, 7.0, 30.65], [-5.94, 5.62, 28.35], [0.9, 2.86, 28.55], [-0.08, 1.48, 25.88], [-4.96, 7.0, 25.88], [-5.93, 5.63, 23.31], [0.89, 2.86, 23.46], [-0.15, 1.66, 20.95], [-5.08, 6.77, 20.6], [-3.99, 4.24, 31.09], [-1.06, 4.24, 30.65], [-2.03, 2.86, 28.35], [-3.01, 5.62, 28.55], [-3.98, 4.24, 25.88], [-1.05, 4.24, 25.88], [-2.03, 2.85, 23.41], [-3.03, 5.59, 23.43], [-3.92, 4.02, 20.95], [-1.04, 4.43, 20.86], [1.87, 4.24, 31.09], [-3.01, 9.77, 30.65], [-3.99, 8.38, 28.35], [2.85, 5.62, 28.55], [1.87, 4.24, 25.88], [-3.01, 9.76, 25.88], [-3.98, 8.39, 23.42], [2.87, 5.64, 23.42], [2.02, 4.15, 21.03], [-2.92, 9.93, 20.73], [-2.04, 7.01, 31.09], [0.89, 7.0, 30.65], [-0.08, 5.62, 28.35], [-1.06, 8.38, 28.55], [-2.03, 7.0, 25.88], [0.9, 7.0, 25.88], [-0.08, 5.62, 23.41], [-1.05, 8.38, 23.46], [-2.19, 7.05, 21.04], [0.87, 6.78, 20.86]], "largest_force_eV_per_A": 0.048}, "run_times": ["structure search with the learned potential PET-MAD and D3 (70 atoms): 95 s on 16 vCPUs (AMD EPYC).", "r²SCAN+rVV10 relaxation of a slab in our DFT code, 2 runs (40 to 70 atoms): 469 to 3,369 s each on 16 vCPUs (Intel Xeon).", "r²SCAN+rVV10 single point of a slab in our DFT code, 2 runs (40 to 70 atoms): 583 to 3,432 s each on 16 vCPUs (Intel Xeon).", "r²SCAN+rVV10 relaxation of a slab in our DFT code (30 atoms): 139 s on 16 vCPUs (Intel Xeon).", "r²SCAN+rVV10 single point of a slab in our DFT code (30 atoms): 64 s on 16 vCPUs (Intel Xeon)."]}